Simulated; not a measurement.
{"material": "amorphous SiO₂/largely crystalline HfO₂ with an oxide layer of 50% Al and 50% Ho, at 10.9×10¹⁴ cations/cm²", "family": "thinner and thicker dipole layers between amorphous silica and largely crystalline hafnia", "design": {"dopant": "Al", "codopant": "Ho", "share": 50, "cations": 12}, "added_cations_1e14_per_cm2": {"Al": 5.44, "Ho": 5.44}, "method": "Learned potentials made this structure. NEP89 quenched the two films, and PET-MAD relaxed them, and then, with every mass set to 25 u, melted the middle of the stack at 5000 K, held it at 3200 K for 4.5 ps, cooled it to 1400 K in 9 ps and then to 100 K, and relaxed it. r²SCAN in our DFT code at 500 eV (PAW, Γ point, dipole correction) then relaxed it for up to 12 steps, towards 0.12 eV/Å. Atoms tagged 0 stayed where the potentials put them, and those tagged 2 moved as one body. The undoped stacks' and crystalline oxides' values were calculated beforehand in our DFT code, with the same PAW files. A threshold shift is the vacuum step of a blank, which is the same stack with a layer of HfO₂, less this stack's. The learned potential is poor for open 4f shells, so it melted Y in place of Ho, and only the DFT relaxation tells the two apart. There Ho is trivalent, with its 4f electrons held in the core, so their levels are left out of the gap. The blank's layer has as many cations as this one. What HSE06 adds to the blank is taken from a blank with eight. No cell was tested for whether bonds still join the silica to the hafnia.", "check_against_measurements": "At this dose the method failed its check. With La, Al and Y, mean shifts from the blank were 0.37 V off, where predicting no shift gives 0.29, though the three came out in the measured order. From the stack with no layer, which wasn't the check's zero, they were 0.20 V off. The measured values were interpolated or scaled from other doses, and the other elements and quantities are unchecked at this one. Measured with Al alone, in other stacks: +40 mV for each 10¹⁴/cm² (Suarez-Segovia et al., IEEE Electron Device Letters), and +0.12 V for 0.56 nm of its oxide (Zheng et al., IEEE Transactions on Electron Devices, 2022). No measured shift was compared for Ho.", "limits": "There is no silicon channel, gate metal or fixed charge, and the layer was put at the interface by hand. The potentials have no explicit long-range electrostatics. PET-MAD's energies favour large dipoles more than r²SCAN's do, so it probably exaggerates differences between layers. The slab's free faces can set its gap. The melt's height is fixed by an assumed volume for each oxide, which the added thickness mostly repeats.", "note": "This is one small glass. Its step scatters from glass to glass by 0.6 to 1.2 V, depending on the layer, so only the mean of many is a prediction. A state's shares are as our DFT code divides it among the atoms, and another division would give other shares.", "caution": "Some of these results are doubtful; see the notes after them.", "zero_of_the_shifts": "The blank only adds HfO₂ to HfO₂, which should shift nothing, yet its vacuum step lies 0.41 ± 0.05 V from that of the stack with no layer, for an unknown cause. So the zero of these shifts is unsure by about that much, and those from the blank were mostly more negative than the measured ones. This layer's mean shift is negative from the blank and positive from the stack with no layer, so the calculation doesn't show which way it moves a threshold.", "threshold_shift_of_all_cells_V": {"mean": -0.282, "standard_error": 0.087, "cells": 128, "mean_from_the_stack_with_no_layer": 0.128}, "r2SCAN": {"vacuum_step_hafnia_less_silica_eV": -1.779, "slab_gap_eV": 3.665, "highest_filled_state_shares": {"Si": 0.01, "O": 0.94, "Hf": 0.02, "Al": 0.02, "Ho": 0.02}, "lowest_empty_state_shares": {"Si": 0.0, "O": 0.41, "Hf": 0.58, "Al": 0.01, "Ho": 0.01}, "threshold_shift_V": 0.115, "largest_force_left_eV_per_angstrom": 0.245, "dopants": {"Al": {"effective_coordination_number": 4.13, "oxygen_bond_angstrom": 1.794, "share_of_its_oxygens_on_Si": 0.33, "share_of_its_oxygens_on_Hf": 0.48}, "Ho": {"effective_coordination_number": 4.4, "oxygen_bond_angstrom": 2.2, "share_of_its_oxygens_on_Si": 0.59, "share_of_its_oxygens_on_Hf": 0.27}}, "Si_O_Si_bridges": 39, "oxygens_on_one_Si": 18, "O_O_bonds": 0}, "structure_from_the_learned_potentials": {"cell_angstrom": [10.5, 10.5, 30.0], "elements": "Si O O Si O O O O O O O O O O Si O O O O Si O Si O Si O O O Si O O Si O Si Si O O O O O Si O O Si Si Si Si Si O O O O O O Si Si O O O Si Si Si Si O O O O O O Si Si O O O O O Hf O O Hf Hf O O O Hf Hf O Hf O Hf O O Hf O O O O O O O O O O Hf Hf O Hf O Hf Hf Hf O O Hf O O O O O O O O Hf O O O O O O Hf O O Hf O Hf Hf O Hf O Hf Hf Hf O O O Al Al Ho O O O O O O O Al Ho O O Al O Al Ho O Ho Ho O O O O Ho O O O Al", "tags": "011000001100101101111111010100100110011011101011111001101100001100000110122221121212221222111222221221211121111121112211121121211222111122212122111111111111111111111111111111", "positions_angstrom": [[5.218, 5.362, 7.972], [9.998, 10.168, 12.044], [9.229, 3.066, 9.163], [4.324, 3.213, 6.083], [1.137, 1.319, 5.898], [6.629, 0.207, 6.101], [0.399, 10.289, 8.053], [4.559, 6.758, 7.413], [2.051, 1.032, 12.735], [1.962, 3.608, 12.386], [2.836, 3.386, 5.441], [2.194, 7.564, 6.628], [0.823, 8.748, 10.136], [7.838, 1.337, 8.218], [1.729, 3.499, 9.321], [8.331, 5.256, 9.954], [4.456, 1.588, 6.211], [8.778, 8.925, 9.568], [7.284, 7.115, 11.142], [9.135, 1.027, 12.117], [5.653, 5.652, 9.488], [4.678, 9.636, 9.394], [3.171, 4.007, 9.764], [5.539, 4.021, 13.076], [0.028, 6.51, 5.48], [8.043, 1.048, 13.368], [10.154, 7.907, 7.634], [0.423, 8.808, 11.731], [5.563, 3.87, 5.207], [4.366, 4.037, 7.505], [1.303, 2.238, 11.943], [4.326, 9.26, 6.26], [7.028, 4.199, 5.908], [9.526, 4.638, 9.04], [10.004, 7.602, 12.17], [3.38, 8.829, 8.625], [7.637, 2.713, 6.117], [6.003, 8.71, 9.628], [7.26, 9.44, 11.871], [1.472, 2.885, 6.177], [1.016, 5.313, 14.398], [8.766, 9.679, 15.023], [7.419, 8.617, 10.46], [0.607, 7.782, 6.31], [10.412, 5.856, 15.402], [0.201, 0.11, 6.431], [8.176, 0.691, 14.999], [4.175, 4.591, 13.896], [10.21, 2.214, 12.317], [7.449, 3.434, 17.291], [4.494, 0.148, 10.663], [1.792, 2.91, 7.769], [9.182, 0.542, 6.12], [6.863, 5.633, 10.575], [7.9, 2.231, 9.52], [9.522, 5.233, 7.53], [6.506, 2.978, 9.705], [1.489, 2.161, 10.307], [10.381, 8.952, 8.866], [7.81, 1.194, 6.616], [5.103, 0.162, 6.653], [3.623, 8.076, 7.199], [0.592, 4.672, 9.504], [8.176, 1.326, 10.851], [5.194, 0.178, 8.26], [0.514, 9.245, 5.596], [6.644, 5.122, 7.204], [0.252, 3.848, 5.704], [9.777, 5.136, 5.942], [2.516, 10.111, 13.43], [2.707, 7.55, 17.878], [8.309, 4.967, 5.221], [8.991, 2.035, 19.155], [5.451, 8.494, 22.969], [5.452, 5.775, 22.784], [1.954, 7.029, 24.366], [1.953, 5.776, 22.784], [0.517, 10.066, 17.131], [8.96, 6.009, 20.735], [5.449, 1.774, 24.358], [5.481, 7.344, 19.024], [3.699, 0.481, 24.722], [3.709, 9.868, 21.149], [7.2, 9.611, 23.255], [0.201, 4.366, 23.272], [1.948, 3.249, 22.976], [2.443, 9.505, 16.868], [7.198, 2.921, 24.792], [8.948, 1.774, 24.36], [8.951, 3.252, 22.979], [6.749, 4.012, 14.126], [3.628, 3.496, 19.309], [7.54, 9.785, 20.913], [7.2, 8.175, 24.788], [1.944, 0.525, 22.771], [8.955, 5.78, 22.79], [8.948, 0.527, 22.771], [1.953, 8.496, 22.968], [0.087, 7.137, 20.404], [0.199, 2.92, 24.793], [5.449, 0.523, 22.77], [5.484, 4.52, 19.225], [3.701, 4.364, 23.264], [1.914, 0.717, 20.564], [0.197, 4.646, 21.19], [5.481, 5.938, 20.616], [3.702, 8.177, 24.787], [1.737, 6.162, 20.808], [5.146, 1.008, 16.922], [7.248, 3.367, 19.277], [7.163, 4.654, 21.144], [3.667, 4.625, 21.046], [5.452, 7.027, 24.367], [8.92, 4.681, 19.249], [0.561, 6.212, 16.871], [1.9, 2.306, 18.982], [7.198, 0.479, 24.727], [3.704, 5.732, 24.739], [1.923, 9.979, 14.938], [7.087, 1.896, 20.773], [7.744, 8.43, 17.996], [3.702, 9.612, 23.251], [0.278, 1.978, 20.921], [2.422, 9.979, 18.979], [7.202, 5.732, 24.745], [5.577, 9.846, 19.321], [8.952, 8.498, 22.977], [0.178, 10.003, 21.06], [9.047, 0.748, 20.736], [5.451, 3.248, 22.973], [0.209, 5.733, 24.748], [1.948, 1.774, 24.359], [1.732, 4.997, 19.186], [5.375, 0.86, 20.646], [3.87, 8.646, 19.417], [7.303, 7.157, 20.632], [0.203, 9.614, 23.253], [0.196, 0.479, 24.728], [8.954, 7.031, 24.373], [0.126, 3.361, 19.422], [7.201, 4.366, 23.27], [2.504, 3.28, 15.326], [3.699, 2.921, 24.788], [0.206, 8.177, 24.786], [4.232, 4.145, 15.891], [2.102, 5.874, 17.656], [5.753, 0.412, 12.643], [5.545, 5.421, 16.209], [3.534, 7.144, 20.703], [3.332, 4.624, 17.395], [3.141, 0.902, 16.877], [5.275, 2.001, 18.757], [5.01, 2.616, 15.978], [9.838, 7.3, 14.995], [6.958, 8.608, 19.599], [8.384, 8.014, 13.464], [5.176, 2.568, 12.374], [6.664, 0.556, 15.551], [7.096, 5.209, 15.33], [4.115, 10.018, 13.526], [2.326, 4.268, 13.909], [5.907, 7.545, 16.798], [9.203, 1.784, 15.638], [1.256, 1.841, 16.332], [4.526, 2.476, 10.211], [3.666, 1.939, 20.761], [4.548, 9.262, 16.915], [6.132, 4.931, 11.84], [0.042, 3.336, 17.335], [9.569, 8.572, 16.764], [7.174, 6.975, 15.013], [9.007, 4.875, 15.584], [1.838, 8.957, 12.5], [8.984, 3.312, 16.54]]}, "structure_after_r2SCAN": {"cell_angstrom": [10.5, 10.5, 30.0], "elements": "Si O O Si O O O O O O O O O O Si O O O O Si O Si O Si O O O Si O O Si O Si Si O O O O O Si O O Si Si Si Si Si O O O O O O Si Si O O O Si Si Si Si O O O O O O Si Si O O O O O Hf O O Hf Hf O O O Hf Hf O Hf O Hf O O Hf O O O O O O O O O O Hf Hf O Hf O Hf Hf Hf O O Hf O O O O O O O O Hf O O O O O O Hf O O Hf O Hf Hf O Hf O Hf Hf Hf O O O Al Al Ho O O O O O O O Al Ho O O Al O Al Ho O Ho Ho O O O O Ho O O O Al", "tags": "011000001100101101111111010100100110011011101011111001101100001100000110122221121212221222111222221221211121111121112211121121211222111122212122111111111111111111111111111111", "positions_angstrom": [[5.218, 5.362, 7.972], [10.05, 9.902, 12.079], [9.361, 3.031, 9.091], [4.324, 3.213, 6.083], [1.137, 1.319, 5.898], [6.629, 0.207, 6.101], [0.399, 10.289, 8.053], [4.559, 6.758, 7.413], [2.304, 0.834, 12.403], [2.056, 3.457, 12.238], [2.836, 3.386, 5.441], [2.194, 7.564, 6.628], [0.888, 8.708, 10.07], [7.838, 1.337, 8.218], [1.764, 3.404, 9.33], [8.429, 5.198, 9.93], [4.456, 1.588, 6.211], [8.804, 8.917, 9.548], [7.334, 7.052, 11.057], [9.283, 0.825, 12.101], [5.674, 5.567, 9.499], [4.718, 9.584, 9.375], [3.255, 3.727, 9.797], [5.805, 3.853, 13.007], [0.028, 6.51, 5.48], [8.137, 0.867, 13.293], [10.154, 7.907, 7.634], [0.532, 8.604, 11.662], [5.563, 3.87, 5.207], [4.366, 4.037, 7.505], [1.408, 2.07, 11.84], [4.326, 9.26, 6.26], [7.028, 4.199, 5.908], [9.637, 4.611, 9.019], [10.118, 7.352, 11.956], [3.38, 8.829, 8.625], [7.637, 2.713, 6.117], [6.048, 8.651, 9.526], [7.288, 9.351, 11.814], [1.472, 2.885, 6.177], [1.595, 5.314, 14.322], [8.89, 9.427, 14.876], [7.439, 8.557, 10.398], [0.607, 7.782, 6.31], [10.756, 5.712, 15.081], [0.201, 0.11, 6.431], [8.309, 0.434, 14.89], [4.416, 4.384, 13.805], [10.394, 1.941, 12.46], [7.795, 3.72, 16.856], [4.62, 0.065, 10.673], [1.792, 2.91, 7.769], [9.182, 0.542, 6.12], [6.952, 5.546, 10.518], [8.07, 2.185, 9.528], [9.522, 5.233, 7.53], [6.703, 2.959, 9.81], [1.327, 2.064, 10.21], [10.381, 8.952, 8.866], [7.81, 1.194, 6.616], [5.103, 0.162, 6.653], [3.623, 8.076, 7.199], [0.701, 4.663, 9.49], [8.454, 1.211, 10.778], [5.194, 0.178, 8.26], [0.514, 9.245, 5.596], [6.644, 5.122, 7.204], [0.252, 3.848, 5.704], [9.777, 5.136, 5.942], [2.641, 9.975, 13.262], [2.874, 7.359, 17.655], [8.309, 4.967, 5.221], [9.17, 1.98, 18.757], [5.691, 8.418, 22.618], [5.692, 5.699, 22.433], [2.194, 6.953, 24.015], [2.193, 5.7, 22.433], [0.633, 9.674, 16.948], [9.219, 5.955, 20.397], [5.689, 1.698, 24.007], [5.736, 7.275, 18.758], [3.939, 0.405, 24.371], [4.0, 9.77, 20.798], [7.44, 9.536, 22.904], [0.441, 4.29, 22.921], [2.188, 3.173, 22.625], [2.537, 9.292, 16.624], [7.438, 2.845, 24.441], [9.188, 1.698, 24.009], [9.191, 3.176, 22.628], [6.982, 3.816, 14.082], [3.874, 3.366, 19.0], [7.65, 9.75, 20.599], [7.44, 8.1, 24.437], [2.184, 0.449, 22.42], [9.195, 5.704, 22.44], [9.188, 0.451, 22.42], [2.193, 8.42, 22.617], [0.34, 7.066, 20.09], [0.439, 2.844, 24.442], [5.689, 0.447, 22.419], [5.714, 4.453, 18.875], [3.941, 4.288, 22.914], [2.151, 0.626, 20.226], [0.433, 4.575, 20.853], [5.704, 5.852, 20.288], [3.942, 8.101, 24.436], [1.989, 6.07, 20.448], [5.279, 0.76, 16.76], [7.496, 3.339, 18.96], [7.411, 4.563, 20.771], [3.91, 4.52, 20.709], [5.692, 6.952, 24.016], [9.182, 4.621, 18.919], [0.693, 6.103, 16.638], [2.145, 2.178, 18.73], [7.438, 0.403, 24.376], [3.944, 5.656, 24.388], [1.954, 10.049, 14.745], [7.363, 1.865, 20.463], [7.953, 8.284, 17.74], [3.942, 9.536, 22.9], [0.452, 1.894, 20.569], [2.578, 9.812, 18.716], [7.442, 5.656, 24.394], [5.802, 9.814, 18.883], [9.192, 8.422, 22.626], [0.386, 9.931, 20.718], [9.273, 0.695, 20.377], [5.691, 3.172, 22.622], [0.449, 5.657, 24.397], [2.188, 1.698, 24.008], [1.959, 4.848, 18.869], [5.676, 0.757, 20.309], [4.093, 8.542, 19.079], [7.542, 7.09, 20.358], [0.443, 9.538, 22.902], [0.436, 0.403, 24.377], [9.194, 6.955, 24.022], [0.371, 3.281, 19.071], [7.441, 4.29, 22.919], [2.625, 2.873, 14.972], [3.939, 2.846, 24.437], [0.446, 8.101, 24.436], [4.556, 4.02, 15.689], [2.275, 5.71, 17.324], [5.843, 0.272, 12.654], [5.749, 5.33, 16.026], [3.792, 7.042, 20.392], [3.481, 4.445, 17.041], [3.286, 0.675, 16.699], [5.585, 1.928, 18.484], [5.188, 2.428, 15.874], [10.199, 7.146, 14.619], [7.159, 8.516, 19.296], [8.568, 7.792, 13.31], [5.398, 2.425, 12.285], [6.776, 0.29, 15.404], [7.402, 4.918, 15.387], [4.225, 9.782, 13.48], [2.603, 4.044, 13.726], [6.153, 7.405, 16.547], [9.322, 1.524, 15.549], [1.445, 1.568, 15.988], [4.733, 2.309, 10.14], [3.944, 1.825, 20.434], [4.665, 9.022, 16.716], [6.332, 4.858, 11.842], [0.338, 3.17, 17.021], [9.734, 8.181, 16.504], [7.636, 6.722, 15.056], [9.483, 4.627, 15.107], [1.94, 8.744, 12.448], [9.316, 3.188, 16.184]]}, "notes_on_the_results": {"known_limit": "Where our DFT code holds a lanthanide's 4f shell in the core, it uses pslibrary's PAW files with an added f projector. That projector was set by agreement with VASP, so a repeat in VASP isn't wholly independent. "}, "run_times": ["melt and quench of 2 cells with the learned potential PET-MAD, 64 runs (174 atoms): 2,247 to 5,195 s each on 4 vCPUs (AMD EPYC, Intel Xeon).", "r²SCAN relaxation in our DFT code, 128 runs (174 atoms): 154 to 872 s each on 16 vCPUs (AMD EPYC, Intel Xeon).", "HSE06 single point in our DFT code, 4 runs (174 atoms): 819 to 1,365 s each on 16 vCPUs (AMD EPYC, Intel Xeon)."]}